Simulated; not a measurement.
{"formula": "NaCaTiCl6", "space_group": "C2/c", "property": "effective masses", "method": {"name": "r²SCAN+U+rVV10 without spin–orbit coupling or phonons, as the bare bands' conductivity masses, averaged over each edge's carriers at 300 K", "program": "The DFT code and BoltzTraP2 26.3.1"}, "notes": ["A carrier's mass is the harmonic mean over directions.", "The distance to the next band is the least at one k-point, among the states within 0.1 eV of the edge.", "A density-of-states mass is that of one band with both spins which would hold as many carriers.", "The moments are held in their order, which a real crystal may have lost at 300 K. Another order, even of nearly the same energy, can halve or double a heavy mass.", "Values are capped at 50 mₑ. A heavier mass is only rough, and the interpolation's noise can make it far too light.", "These masses can depend strongly on the U, and with the same U two codes differed by a quarter in one of our tests. Real carriers in such a crystal may hop as small polarons, which are left out.", "Coordinates of k are in the reciprocal axes of the conventional cell.", "The remaining notes are on the crystal's structure and ground state.", "The crystal's structure is within 0.1 Å of space group P-31c.", "In our tests on five chlorides and bromides, the gap in r²SCAN with a U was up to 1.5 eV too narrow.", "r²SCAN+U+rVV10 can choose the wrong magnetic order, or give one to a crystal that really has none.", "A U can give moments to a compound with one d electron that really has none, as it does the metal SrVO₃, and VO₂, whose ions really pair.", "With a U, an order of the d orbitals can distort a crystal far more than it really does."], "caution": "Some of these results are doubtful; see the notes after them.", "values": {"electron_mass_mₑ": 12, "electron_masses_by_direction_mₑ": {"along a": 7.4, "along b": 8.7, "along c": "over 50"}, "electron_density_of_states_mass_mₑ": 7.3, "effective_density_of_conduction_states_at_300_K_per_cm3": 4.9e+20, "conduction_bottom_at": "zone-boundary point k = (0, 1, 0)", "distance_to_the_next_conduction_band_of_its_spin_eV": 0.0, "distance_to_the_conduction_bottom_of_the_other_spin_eV": 0.63, "hole_mass_mₑ": 10, "hole_masses_by_direction_mₑ": {"at 2° from a": 4.9, "at 2° from the normal to the ab plane": 16, "along b": 40}, "hole_density_of_states_mass_mₑ": 5.6, "effective_density_of_valence_states_at_300_K_per_cm3": 3.3e+20, "valence_top_at": "zone-boundary point k = (0, 1, 0)", "distance_to_the_next_valence_band_of_its_spin_eV": 0.0, "distance_to_the_valence_top_of_the_other_spin_eV": 1.6}, "structure": {"cell": {"a": 6.657, "b": 11.451, "c": 11.809, "beta": 90.09}, "sites": [["Na", "4a", 0, 0, 0], ["Ca", "4e", 0, 0.3326, 0.25], ["Ti", "4e", 0, 0.6669, 0.25], ["Cl", "8f", 0.1471, 0.4839, 0.8704], ["Cl", "8f", 0.1531, 0.1853, 0.8703], ["Cl", "8f", 0.1984, 0.1678, 0.3699]], "relaxed_in": "r²SCAN+U+rVV10 (U = 1.4 eV on Ti)", "starting_structure": "a calculated one from the Alexandria database"}, "ground_state": {"method": "r²SCAN+U+rVV10", "program": "dft", "energy_above_hull_meV_per_atom": 6, "magnetic_order": "ferromagnetic", "kind_of_order_is_decided_in_this_method": false}, "notes_on_the_results": {"notes": ["Electrons, whose edge lies at the zone-boundary point k = (0, 1, 0): 7.42 mₑ along a, 8.65 along b and 150 along c, with a harmonic mean of 11.7. Their density-of-states mass, that of one band with both spins which would hold as many carriers as all their valleys do, is 7.29 mₑ. Two bands of one spin meet at the edge, to within 5 meV. The other spin's edge lies about 0.63 eV higher.", "The remaining notes are on the crystal's structure and ground state.", "The crystal's relaxation began in space group P-31c with 18 atoms in the primitive cell, and didn't keep that symmetry.", "The magnetic order is undecided, since the lowest states are too close to rank with confidence."], "on_the_method": {"known_error": "We have no test on magnets or on bands as narrow as its electrons' and holes', whose masses depend strongly on the functional and the U, and whose real carriers often hop as small polarons."}}, "run_times": {"this_property": ["r²SCAN+U+rVV10 single point with band energies, 4 runs (18 atoms, 108 k-points, spin-polarised): from 32 s (bands at 39 k-points) to 63 s (bands at 320 k-points) on 16 vCPUs, summing to 3.0 min.", "BoltzTraP2, band interpolation and Boltzmann transport (18 atoms, 6 bands, 205 irreducible k-points): 2 s on 4 vCPUs (AMD EPYC).", "Together these used 48 vCPU-minutes."]}}